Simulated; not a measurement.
{"formula": "K2CO3", "space_group": "C2/c", "property": "point defect", "of": {"defect": "interstitial Li"}, "method": {"name": "HSE06 supercell at one k-point, with the atoms held where r²SCAN left them after a search in PBEsol, and corrected for its size", "program": "VASP 6.6.1, with our DFT code for the band gap and the permittivities, and pydefect 0.10.1 for the correction"}, "notes": ["Charges from +1 to −1 were calculated, in a supercell of 60 atoms whose images lie 9.5 Å apart. There, at one mean-value k-point, away from Γ, VASP relaxed seven defect structures with PBEsol, and then, with r²SCAN, the best at each charge that the defect held. A relaxation stops, often at its first step in the second functional, once it is predicted to gain under 4 meV more in the first or 8 meV in the second, and that gain is counted. One that runs out of steps may have up to 50 meV left. The size correction (after Kumagai and Oba) uses a static permittivity of 5.9 to 7.9 by axis.", "Only its likeliest places were calculated, so a lower one may have been missed. Only the nearest neighbours are listed, so longer bonds may be left out.", "The remaining notes are on the crystal's structure and ground state.", "The gap in r²SCAN is typically 20 to 30% too narrow, by our tests."], "caution": "Some of these results are doubtful; see the notes after them.", "values": {"host_band_gap_eV": 5.79, "stable_charges": null, "transition_levels": null}, "structure": {"cell": {"a": 5.592, "b": 10.033, "c": 6.752, "beta": 100.83}, "sites": [["K", "4a", 0, 0, 0], ["K", "4e", 0, 0.3344, 0.25], ["C", "4e", 0, 0.6681, 0.25], ["O", "4e", 0, 0.7969, 0.25], ["O", "8f", 0.1719, 0.3959, 0.6872]], "relaxed_in": "r²SCAN", "starting_structure": "a calculated one from the Materials Project"}, "ground_state": {"method": "r²SCAN", "program": "our DFT code", "energy_above_hull_meV_per_atom": 0, "magnetic_order": "none"}, "notes_on_the_results": {"notes": ["VASP then ran HSE06 on three of the defect's structures and on the perfect cell, with the atoms held. Those are the states that were stable in r²SCAN or might become so, and the hybrid hasn't tested any other charge. The valence-band top is the perfect cell's highest level, moved by r²SCAN's step from its k-point to the true top, and the gap of 5.8 eV is HSE06's by our DFT code.", "The study in r²SCAN has these doubts. A charge more negative than 0 would be unusual for this defect, and isn't counted. Whether a charge more negative than 0 is stable isn't known, since that turns on an energy that this method can't give. The hybrid ran only on its structures, so a level beside a charge of −1 isn't settled here either.", "As the Fermi level rises through the gap, the defect's charge seems to go from +1 to −1. (+1/−1) isn't settled, and came out 5.19 eV above the valence-band top and 0.61 eV below the conduction-band bottom. It takes more than one electron at once, but there the charge 0 lies 0.00 eV higher, so near that a negative U isn't shown.", "Counting from the valence-band top, the study from r²SCAN's energies, in the same gap, has (+1/0) at 4.98 eV; (0/−1) at 5.04 eV. Not all of that study's levels are settled.", "At a charge of +1, it has 4 O at 1.91 to 2.04 Å and 1 C at 2.25 Å, and one O atom has moved 0.8 Å towards it. At a charge of −1, it has 4 O at 1.84 to 2.02 Å and 1 C at 1.95 Å.", "At a charge of −1 the defect has more electrons than its kind usually holds. The extra electrons may be trapped on the host's atoms beside it, and no run shows whether they would be lower if trapped far away.", "HSE06 often makes so wide a gap too narrow, by a few tenths of an eV or, in the widest, by over 2 eV, so levels may lie further from one edge or both than is given, and one just inside the true gap may be missed.", "Another form of this crystal is 2 meV per atom lower, so this one may be unstable to a distortion that this supercell can't hold."], "on_the_method": {"known_error": "This sort of defect wasn't checked systematically, but donors' levels deeper than 0.1 eV were 0.3 eV from measured ones on average, and anion vacancies' 0.5 eV."}}, "run_times": {"this_property": ["Our DFT code, r²SCAN single point (12 atoms, 48 k-points): 5 s on 4 vCPUs (AMD EPYC).", "Our DFT code, HSE06 single point with band energies (12 atoms, 30 k-points, bands at 1 k-point): 27 s on 16 vCPUs (AMD EPYC).", "Our DFT code, r²SCAN single point with band energies (12 atoms, 108 k-points, bands at 4 k-points): 6 s on 4 vCPUs (AMD EPYC).", "Our DFT code, r²SCAN DFPT Γ-point phonons, permittivity and Born charges with their ground state (12 atoms, 48 k-points, further k-points of its own for the field's response): 20 s on 16 vCPUs (AMD EPYC).", "pydefect, finite-size charge corrections, 9 runs: 2 to 3 s each on 4 vCPUs (AMD EPYC), summing to 23 s.", "Its runs, timed or not, include those on the perfect crystal, and the semilocal search for the defect's structures."]}}